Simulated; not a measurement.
{"formula": "Sc11Fe4In9", "space_group": "Cmmm", "property": "Bader charges", "method": {"name": "r²SCAN, with Bader's analysis of the density", "program": "our DFT code", "known_error": "In our tests on over 100 crystals, our DFT code's and VASP's mean charges of an element differed by 0.01 e in the median, and by about 0.3 e at most, in perchlorates, where our DFT code's match a calculation with all the electrons."}, "notes": ["Sites are numbered by element in the order of the structure's list, and are given only where an element's atoms differ by 0.05 e or more.", "A Bader charge is not an oxidation state: in a salt it's usually smaller, and in an alloy it also counts how the atoms share the space.", "Our own script averages the atoms' charges, and gives any maximum of the density on a bond between two like atoms of a non-metal or metalloid to those atoms.", "Electrons between the atoms, as in an electride, count as an atom's unless the density has a maximum there.", "The remaining notes are on the crystal's structure and ground state.", "r²SCAN puts the magnetic metals Cr, Fe and Co too low in energy beside many of their compounds, so one that has been made can seem unstable, most of all where that element is among its competing phases.", "r²SCAN can give a metal moments that are too large, or that the real one lacks, and can choose the wrong order."], "caution": "The crystal's structure or ground state is in some doubt; see the notes after the results.", "structure": {"cell": {"a": 13.753, "b": 20.562, "c": 3.459}, "sites": [["Sc", "2a", 0, 0, 0], ["Sc", "4g", 0.3046, 0, 0], ["Sc", "4i", 0, 0.1596, 0], ["Sc", "4i", 0, 0.368, 0], ["Sc", "8p", 0.2489, 0.3331, 0], ["Fe", "8q", 0.144, 0.4031, 0.5], ["In", "2c", 0.5, 0, 0.5], ["In", "8q", 0.1091, 0.2607, 0.5], ["In", "8q", 0.1463, 0.0733, 0.5]], "relaxed_in": "r²SCAN", "starting_structure": "a guess, made by putting other elements into a known structure and scaling its cell"}, "values": {"mean_charges_e": {"Sc": 1.38, "Fe": -1.28, "In": -1.12}, "charges_of_unlike_sites_e": {"Sc1": 1.35, "Sc2": 1.42, "Sc3": 1.35, "Sc4": 1.41, "Sc5": 1.36, "In1": -0.68, "In2": -1.15, "In3": -1.19}, "mean_basin_volumes_Å3": {"Sc": 12.6, "Fe": 21.3, "In": 29.4}}, "ground_state": {"method": "r²SCAN", "program": "our DFT code", "energy_above_hull_meV_per_atom": 56, "magnetic_order": "antiferromagnetic", "kind_of_order_is_decided_in_this_method": false}, "notes_on_the_results": {"notes": ["The remaining notes are on the crystal's structure and ground state.", "The magnetic order is undecided, since the lowest states are too close to rank with confidence."]}, "run_times": {"this_property": ["Our DFT code, r²SCAN single point with Bader charges (48 atoms, 96 k-points, spin-polarised): 12 min on 16 vCPUs (Intel Xeon)."]}}